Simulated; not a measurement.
{"formula": "V3W5", "space_group": "Im-3m", "property": "core-level shift in X-ray photoemission", "of": {"line": "V 2p", "reference": "vanadium, in space group 229"}, "method": {"name": "r²SCAN without spin–orbit coupling, with a core electron lifted to the Fermi level on one atom in a supercell of 32 atoms, and the valence electrons relaxed (ΔSCF). Our own script subtracts the reference crystal's result", "program": "VASP 6.6.1", "known_error": "In our tests on 43 lines of metals it missed the measured shifts by 0.3 eV on average, and Pd's and Pt's in intermetallics were about 0.6 too high."}, "notes": ["A positive shift is a higher binding energy than the reference's. The initial-state part is from the level's depth in the ground state, and the screening part is positive where the hole is screened less well than in the reference. Satellites, vibrations and surfaces are left out.", "The level's depth is from the crystal's own cell, and the screening part from two runs of the supercell with the same settings, with the hole and without. There the hole's atom is a species of its own, and the others may have softer PAW files.", "The reference was calculated at its measured structure."], "values": {"binding_energy_from_the_fermi_level_eV": 512.33, "binding_energy_shift_eV": 0.23, "initial_state_part_eV": 0.08, "screening_part_eV": 0.15, "counted_from": "the Fermi level", "reference_counted_from": "the Fermi level"}, "structure": {"cell": {"a": 6.191}, "sites": [["V", "6b", 0, 0.5, 0.5], ["W", "2a", 0, 0, 0], ["W", "8c", 0.25, 0.25, 0.25]], "relaxed_in": "r²SCAN", "starting_structure": "a calculated one from the Alexandria database"}, "ground_state": {"method": "r²SCAN", "program": "our DFT code", "energy_above_hull_meV_per_atom": 9, "magnetic_order": "none"}, "run_times": {"this_property": ["VASP, r²SCAN ground state with its core levels, 2 runs: 14 s (1 atom, 25×25×25 k-mesh) and 62 s (8 atoms, 9×9×9 k-mesh) on 16 vCPUs.", "VASP, r²SCAN ΔSCF core-level binding energy from a ground state and a core-hole run, 2 runs (4×4×4 k-mesh): 2.9 min (27 atoms) and 17 min (32 atoms) on 16 vCPUs.", "Together these used 5.7 vCPU-hours.", "Its runs, timed or not, include those on its reference."]}}